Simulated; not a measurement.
{"formula": "Tl3PaV2Se6", "space_group": "C2/m", "property": "Bader charges", "method": {"name": "r²SCAN+rVV10, with Bader's analysis of the density", "program": "our DFT code", "known_error": "In our tests on over 100 crystals, our DFT code's and VASP's mean charges of an element differed by 0.01 e in the median, and by about 0.3 e at most, in perchlorates, where our DFT code's match a calculation with all the electrons."}, "notes": ["A Bader charge is not an oxidation state: in a salt it's usually smaller, and in an alloy it also counts how the atoms share the space.", "Our own script averages the atoms' charges, and gives any maximum of the density on a bond between two like atoms of a non-metal or metalloid to those atoms.", "The values leave out spin–orbit coupling.", "The remaining notes are on the crystal's structure and ground state.", "Few compounds of Pa have been made, so a missing competing phase is likelier than usual.", "Without a U, the gap in r²SCAN+rVV10 of a compound with moments on an open d shell can be several times too narrow.", "r²SCAN+rVV10 can choose the wrong magnetic order, or give one to a crystal that really has none."], "caution": "The crystal's structure or ground state is in some doubt; see the notes after the results.", "values": {"mean_charges_e": {"Tl": 0.55, "Pa": 2.11, "V": 1.25, "Se": -1.04}, "mean_basin_volumes_Å3": {"Tl": 28.6, "Pa": 19.9, "V": 12.2, "Se": 28.8}}, "structure": {"cell": {"a": 6.667, "b": 11.619, "c": 8.145, "beta": 106.13}, "sites": [["Tl", "2a", 0, 0, 0], ["Tl", "4g", 0, 0.339, 0], ["Pa", "2d", 0, 0.5, 0.5], ["V", "4h", 0, 0.1695, 0.5], ["Se", "4i", 0.2147, 0, 0.6907], ["Se", "8j", 0.2397, 0.3271, 0.6983]], "relaxed_in": "r²SCAN+rVV10", "starting_structure": "a calculated one from the Alexandria database"}, "ground_state": {"method": "r²SCAN+rVV10", "program": "our DFT code", "energy_above_hull_meV_per_atom": 0, "magnetic_order": "antiferromagnetic"}, "notes_on_the_results": {"notes": ["The remaining notes are on the crystal's structure and ground state.", "The ground state's band edges weren't searched for again with spin–orbit coupling, so its gap with that may be too wide."]}, "run_times": {"this_property": ["Our DFT code, r²SCAN+rVV10 single point with Bader charges (24 atoms, 80 k-points, spin-polarised): 62 s on 16 vCPUs (Intel Xeon)."]}}